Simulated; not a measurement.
{"formula": "Sb2Se3", "space_group": "R-3m", "property": "a calculation that gave no result", "of": {"calculation": "a search for hops corrected by DFT", "settings": {"ion": "Se", "by": "interstitial", "charge": 0, "directions": 1}}, "method": {"name": "a search for hops corrected by DFT, for the crystal as relaxed in r²SCAN+rVV10", "program": "UPET 0.3.1, and the DFT code"}, "notes": ["The remaining notes are on the crystal's structure and ground state.", "With spin–orbit coupling a gap in r²SCAN+rVV10 is usually too narrow, so it needn't be nearer the real one than the gap without."], "caution": "The crystal's structure or ground state is in some doubt; see the notes after the results.", "structure": {"cell": {"a": 4.03, "c": 28.992}, "sites": [["Sb", "6c", 0, 0, 0.3981], ["Se", "3a", 0, 0, 0], ["Se", "6c", 0, 0, 0.2153]], "relaxed_in": "r²SCAN+rVV10", "starting_structure": "a calculated one from the Open Quantum Materials Database"}, "ground_state": {"method": "r²SCAN+rVV10", "program": "dft", "energy_above_hull_meV_per_atom": 17, "magnetic_order": "none"}, "notes_on_the_results": {"notes": ["No barrier is given for interstitial Se in a neutral cell, since one candidate hop's saddle wasn't reached or wasn't sought, and the learned potential's rough energy halfway along it, 0.28 eV in this supercell, leaves open that this hop gives a lower path, once 0.05 eV is allowed for that energy's error. The search ran in the learned potential PET-MAD, in a supercell of 80 atoms that repeats every 13.4 Å, with the crystal's lattice held. The supercell is neutral, but its interstitial may pass charge to the crystal's bands, and a real one may be charged. As the potential relaxes it, without DFT, the interstitial can rest in several forms. Form A is a pair of Se atoms 2.36 Å apart that share one Se2 site. Form B, which is 0.70 eV higher, is a pair of Se atoms 2.37 Å apart that share one Se2 site (1 atom of Sb has moved 1.0 Å). Energies are counted from the interstitial's lowest form, and the potential's values, with the same correction for the cell's size, are in brackets. Those values, all of the potential's other figures below and the lengths of the hops come from structures that the potential relaxed and DFT didn't. The interstitial's hop calculated in r²SCAN+rVV10 is one from form A to form A, in which 3 atoms move together, by 1.67, 1.25 and 1.19 Å, with its saddle at 0.32 eV (0.32). The potential's own energies, on structures that it relaxed and DFT didn't, give 0.32 eV. Taken as they stand, DFT's give a path along a, or along a like direction in a separate row at 0.32 eV, which includes −0.01 eV for the cell's size, from structures that the potential relaxed and DFT didn't. That figure is at best an upper limit, and doesn't count as a value. For such a defect a potential can be much farther from DFT than for a simple ion in a salt. In the supercell the potential has 0.34 eV for the saddle that limits its own easiest path, and on the same structures, with no atom moved, a second potential, PET-OMat, has 0.26 eV.", "The remaining notes are on the crystal's structure and ground state.", "The crystal lies 17 meV per atom above another structure of this formula, a measured one (COD 1537807) in space group Pnma, whose strongest bonds, judged by their lengths, form chains.", "In r²SCAN+rVV10, a gap as narrow as this crystal's is often half the real one, or less."]}, "run_times": {"this_calculation": ["The learned potential PET-MAD, relaxations and nudged elastic bands for an interstitial's hops, then single points of the smaller cell in PET-OMat (81 atoms, at least 11 paths, minima and saddles relaxed again with 321 atoms): 30 min on 16 vCPUs (AMD EPYC).", "The learned potential PET-MAD, finite-difference Hessian to precondition DFT's steps, 2 runs (81 atoms): 48 to 50 s each on 4 vCPUs (Intel Xeon).", "r²SCAN+rVV10 single point, 4 runs (81 atoms, 4 k-points, spin-polarised): 60 to 79 s each on 16 vCPUs (AMD EPYC), summing to 4.6 min.", "Together these used 9.2 vCPU-hours."]}}